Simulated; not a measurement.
{"material": "AlP₀.₆₈₇₅Sb₀.₃₁₂₅/Ge on Ge(110)", "family": "junctions between semiconductors of different families", "design": {"substrate": "Ge", "face": "110", "first": "AlP0.6875Sb0.3125", "second": "Ge"}, "junction": "AlP₀.₆₈₇₅Sb₀.₃₁₂₅/Ge on Ge(110)", "substrate": "Ge", "face": "110", "method": "VASP. Each layer is strained to the substrate's lattice and relaxed in r²SCAN+rVV10. Its band edges are HSE06's, plus the shift that spin–orbit coupling gives the valence edge in r²SCAN. A superlattice of the two, relaxed in r²SCAN, lines them up. An alloy's conduction edge is the centre of its lowest unfolded valley. Its valence edge comes from the centre of its cell's three top levels, split again by the standard three-band formula, with its parents' calculated splitting under this strain and the cell's own strength of spin–orbit coupling.", "check_against_measurements": {"summary": "Against 14 measured junctions between families, the barrier for holes missed by 0.38 eV on average and by up to 0.75. Ten have germanium or its tin alloy as one side, six of them from one laboratory, and all ten steps came out too large in size. Only two join a III–V to a II–VI, and both came out about 0.2 eV too small. The other two, with silicon and copper chloride, came out 0.6 eV too small, and silicon-rich layers were left out of these rules after that was seen. Ten were measured on (001), where the offset depends on the interface's make-up, and all were calculated on (110). Barriers for electrons missed by 0.34 on average, their changes were no better than predicting none, and the gaps weren't scored.", "properties": {"barrier for holes": {"bar": "missed, with values 0.38 eV off on average against a bar of 0.34, though its error in a change is 0.17 where predicting no change has 0.49", "least_change_taken_as_resolved": "0.65 eV"}}, "failed": {"barrier for electrons": "an error in a change of 0.34 eV, against a bar of 0.17 and 0.33 for predicting no change"}}, "limits": "The atoms are at rest and the interfaces abrupt. Each layer is taken as coherent and uniform, whether or not it could be grown so. This method's gaps are mostly too small, by up to about 0.3 eV in cubic III–V compounds, 0.5 in cubic II–VI ones and 0.9 in ZnO, so it can close a narrow gap that is really open. Real interfaces between families mix and dope each other, which is left out. Against the centre of the top levels in cells of 256 atoms, in r²SCAN without spin–orbit coupling, an alloy's valence edge was mostly within 0.04 eV, but up to 0.12 too low in alloys of very unlike anions, whose highest, partly localised level lay up to 0.18 above it. The small cell also mixes the valleys, so the conduction edge can lie 0.3 eV above the cell's lowest level, and is then uncertain by about 0.1.", "definition": "A barrier is the step in energy that a carrier meets in passing from the first layer into the second, as the mean of the superlattice's two interfaces. For electrons it is the second layer's conduction edge less the first's, and for holes the first layer's valence edge less the second's.", "barriers_eV": {"HSE06": {"electrons": 0.181, "holes": -0.876}, "HSE06 with spin–orbit coupling": {"electrons": 0.181, "holes": -0.87}}, "alignment_as_calculated": "of type II, with electrons in the first layer and holes in the second, whose edges lie 0.53 eV apart (within the method's error of touching), though its smaller barrier is near enough to zero for the method's error to change the type", "first_layer": {"material": "AlP0.6875Sb0.3125", "cell": "one special quasirandom structure of 32 atoms", "unstrained_a_by_Vegards_law_A": 5.683, "mean_strain_in_plane_percent": -0.58, "strain_along_growth_axis_percent": 0.24, "mean_tensile_stress_in_plane_GPa": -0.7, "mean_bond_lengths_A": {"Al–P": 2.393, "Al–Sb": 2.6}, "band_gap_eV": {"HSE06": 1.506, "HSE06 with spin–orbit coupling": 1.405}, "HSE06_valleys_above_conduction_edge_eV": {"X": [0.05, 0.05, 0.0], "Δ": [0.18, 0.18, 0.11], "L": [1.01, 1.0, 0.87, 0.92], "Γ": [1.35]}, "splitting_of_top_two_valence_bands_from_its_parents_under_this_strain_eV": 0.049, "small_cells_own_highest_level_above_the_valence_edge_eV": 0.119, "structure_before_relaxing": {"cell_A": [[7.99, 0.0, 0.0], [0.0, 11.3, 0.0], [0.0, 0.0, 8.065]], "symbols": ["Al", "P", "Al", "P", "Al", "Sb", "Al", "P", "Al", "P", "Al", "P", "Al", "P", "Al", "Sb", "Al", "P", "Al", "P", "Al", "P", "Al", "P", "Al", "P", "Al", "Sb", "Al", "Sb", "Al", "Sb"], "positions_A": [[0.0, 0.0, 1.008], [0.0, 1.412, 3.024], [1.998, 2.825, 3.024], [1.998, 4.238, 1.008], [0.0, 0.0, 5.041], [0.0, 1.412, 7.057], [1.998, 2.825, 7.057], [1.998, 4.238, 5.041], [0.0, 5.65, 1.008], [0.0, 7.062, 3.024], [1.998, 8.475, 3.024], [1.998, 9.888, 1.008], [0.0, 5.65, 5.041], [0.0, 7.062, 7.057], [1.998, 8.475, 7.057], [1.998, 9.888, 5.041], [3.995, 0.0, 1.008], [3.995, 1.412, 3.024], [5.993, 2.825, 3.024], [5.993, 4.238, 1.008], [3.995, 0.0, 5.041], [3.995, 1.412, 7.057], [5.993, 2.825, 7.057], [5.993, 4.238, 5.041], [3.995, 5.65, 1.008], [3.995, 7.062, 3.024], [5.993, 8.475, 3.024], [5.993, 9.888, 1.008], [3.995, 5.65, 5.041], [3.995, 7.062, 7.057], [5.993, 8.475, 7.057], [5.993, 9.888, 5.041]]}, "structure_after_relaxing": {"cell_A": [[7.99, 0.0, 0.0], [0.0, 11.3, 0.0], [0.0, 0.0, 8.056]], "symbols": ["Al", "P", "Al", "P", "Al", "Sb", "Al", "P", "Al", "P", "Al", "P", "Al", "P", "Al", "Sb", "Al", "P", "Al", "P", "Al", "P", "Al", "P", "Al", "P", "Al", "Sb", "Al", "Sb", "Al", "Sb"], "positions_A": [[0.141, 0.028, 1.182], [0.021, 1.563, 2.97], [1.992, 2.88, 3.015], [1.995, 4.232, 1.048], [-0.001, 0.174, 4.839], [0.009, 1.501, 7.074], [2.114, 3.013, 7.049], [1.996, 4.229, 4.988], [0.004, 5.574, 1.021], [0.028, 6.931, 3.001], [2.011, 8.322, 2.903], [2.009, 9.883, 1.08], [0.026, 5.6, 5.023], [0.052, 6.916, 7.075], [1.852, 8.484, 7.208], [2.005, 9.878, 5.004], [3.862, 0.132, 1.016], [3.973, 1.531, 2.997], [5.997, 2.853, 2.995], [5.994, 4.236, 1.05], [3.981, 0.27, 5.043], [3.965, 1.542, 7.084], [5.859, 2.985, 7.069], [5.994, 4.233, 4.99], [3.993, 5.498, 1.148], [3.96, 6.933, 2.994], [5.974, 8.18, 3.011], [5.983, 9.885, 1.058], [3.975, 5.525, 4.88], [3.974, 6.964, 7.06], [6.173, 8.344, 7.049], [5.973, 9.883, 4.977]]}}, "second_layer": {"material": "Ge", "cell": "four atoms", "unstrained_a_by_Vegards_law_A": 5.65, "mean_strain_in_plane_percent": 0.0, "strain_along_growth_axis_percent": -0.0, "mean_tensile_stress_in_plane_GPa": -0.1, "mean_bond_lengths_A": {"Ge–Ge": 2.447}, "band_gap_eV": {"HSE06": 0.812, "HSE06 with spin–orbit coupling": 0.716}, "HSE06_valleys_above_conduction_edge_eV": {"L": [-0.0, -0.0, 0.0, 0.0], "Γ": [0.09], "Δ": [0.24, 0.24, 0.24], "X": [0.44, 0.44, 0.44]}, "r2SCAN_splitting_of_top_two_valence_bands_eV": 0.0, "structure_before_relaxing": {"cell_A": [[3.995, 0.0, 0.0], [0.0, 5.65, 0.0], [0.0, 0.0, 3.995]], "symbols": ["Ge", "Ge", "Ge", "Ge"], "positions_A": [[0.0, 0.0, 0.999], [0.0, 1.412, 2.996], [1.998, 2.825, 2.996], [1.998, 4.238, 0.999]]}, "structure_after_relaxing": {"cell_A": [[3.995, 0.0, 0.0], [0.0, 5.65, 0.0], [0.0, 0.0, 3.995]], "symbols": ["Ge", "Ge", "Ge", "Ge"], "positions_A": [[0.0, 0.0, 0.999], [0.0, 1.412, 2.996], [1.998, 2.825, 2.996], [1.998, 4.238, 0.999]]}}, "superlattice_before_relaxing": {"cell_A": [[7.99, 0.0, 0.0], [0.0, 11.3, 0.0], [0.0, 0.0, 32.093]], "symbols": ["Al", "P", "Al", "P", "Al", "Sb", "Al", "P", "Al", "P", "Al", "P", "Al", "P", "Al", "Sb", "Al", "P", "Al", "P", "Al", "P", "Al", "P", "Al", "P", "Al", "Sb", "Al", "Sb", "Al", "Sb", "Al", "P", "Al", "P", "Al", "Sb", "Al", "P", "Al", "P", "Al", "P", "Al", "P", "Al", "Sb", "Al", "P", "Al", "P", "Al", "P", "Al", "P", "Al", "P", "Al", "Sb", "Al", "Sb", "Al", "Sb", "Ge", "Ge", "Ge", "Ge", "Ge", "Ge", "Ge", "Ge", "Ge", "Ge", "Ge", "Ge", "Ge", "Ge", "Ge", "Ge", "Ge", "Ge", "Ge", "Ge", "Ge", "Ge", "Ge", "Ge", "Ge", "Ge", "Ge", "Ge", "Ge", "Ge", "Ge", "Ge", "Ge", "Ge", "Ge", "Ge", "Ge", "Ge", "Ge", "Ge", "Ge", "Ge", "Ge", "Ge", "Ge", "Ge", "Ge", "Ge", "Ge", "Ge", "Ge", "Ge", "Ge", "Ge", "Ge", "Ge", "Ge", "Ge", "Ge", "Ge", "Ge", "Ge", "Ge", "Ge"], "positions_A": [[0.141, 0.028, 1.182], [0.021, 1.563, 2.97], [1.992, 2.88, 3.015], [1.995, 4.232, 1.048], [7.989, 0.174, 4.839], [0.009, 1.501, 7.074], [2.114, 3.013, 7.049], [1.996, 4.229, 4.988], [0.004, 5.574, 1.021], [0.028, 6.931, 3.001], [2.011, 8.322, 2.903], [2.009, 9.883, 1.08], [0.026, 5.6, 5.023], [0.052, 6.916, 7.075], [1.852, 8.484, 7.208], [2.005, 9.878, 5.004], [3.862, 0.132, 1.016], [3.973, 1.531, 2.997], [5.997, 2.853, 2.995], [5.994, 4.236, 1.05], [3.981, 0.27, 5.043], [3.965, 1.542, 7.084], [5.859, 2.985, 7.069], [5.994, 4.233, 4.99], [3.993, 5.498, 1.148], [3.96, 6.933, 2.994], [5.974, 8.18, 3.011], [5.983, 9.885, 1.058], [3.975, 5.525, 4.88], [3.974, 6.964, 7.06], [6.173, 8.344, 7.049], [5.973, 9.883, 4.977], [0.141, 0.028, 9.239], [0.021, 1.563, 11.026], [1.992, 2.88, 11.071], [1.995, 4.232, 9.104], [7.989, 0.174, 12.896], [0.009, 1.501, 15.131], [2.114, 3.013, 15.105], [1.996, 4.229, 13.044], [0.004, 5.574, 9.078], [0.028, 6.931, 11.057], [2.011, 8.322, 10.96], [2.009, 9.883, 9.136], [0.026, 5.6, 13.079], [0.052, 6.916, 15.131], [1.852, 8.484, 15.265], [2.005, 9.878, 13.061], [3.862, 0.132, 9.073], [3.973, 1.531, 11.053], [5.997, 2.853, 11.051], [5.994, 4.236, 9.106], [3.981, 0.27, 13.099], [3.965, 1.542, 15.14], [5.859, 2.985, 15.126], [5.994, 4.233, 13.046], [3.993, 5.498, 9.204], [3.96, 6.933, 11.05], [5.974, 8.18, 11.067], [5.983, 9.885, 9.114], [3.975, 5.525, 12.936], [3.974, 6.964, 15.117], [6.173, 8.344, 15.105], [5.973, 9.883, 13.033], [7.99, 0.0, 17.111], [7.99, 1.412, 19.109], [1.998, 2.825, 19.109], [1.998, 4.238, 17.111], [7.99, 0.0, 21.107], [7.99, 1.412, 23.104], [1.998, 2.825, 23.104], [1.998, 4.238, 21.107], [7.99, 0.0, 25.102], [7.99, 1.412, 27.099], [1.998, 2.825, 27.099], [1.998, 4.238, 25.102], [7.99, 0.0, 29.097], [7.99, 1.412, 31.094], [1.998, 2.825, 31.094], [1.998, 4.238, 29.097], [7.99, 5.65, 17.111], [7.99, 7.062, 19.109], [1.998, 8.475, 19.109], [1.998, 9.888, 17.111], [7.99, 5.65, 21.107], [7.99, 7.062, 23.104], [1.998, 8.475, 23.104], [1.998, 9.888, 21.107], [7.99, 5.65, 25.102], [7.99, 7.062, 27.099], [1.998, 8.475, 27.099], [1.998, 9.888, 25.102], [7.99, 5.65, 29.097], [7.99, 7.062, 31.094], [1.998, 8.475, 31.094], [1.998, 9.888, 29.097], [3.995, 0.0, 17.111], [3.995, 1.412, 19.109], [5.993, 2.825, 19.109], [5.993, 4.238, 17.111], [3.995, 0.0, 21.107], [3.995, 1.412, 23.104], [5.993, 2.825, 23.104], [5.993, 4.238, 21.107], [3.995, 0.0, 25.102], [3.995, 1.412, 27.099], [5.993, 2.825, 27.099], [5.993, 4.238, 25.102], [3.995, 0.0, 29.097], [3.995, 1.412, 31.094], [5.993, 2.825, 31.094], [5.993, 4.238, 29.097], [3.995, 5.65, 17.111], [3.995, 7.062, 19.109], [5.993, 8.475, 19.109], [5.993, 9.888, 17.111], [3.995, 5.65, 21.107], [3.995, 7.062, 23.104], [5.993, 8.475, 23.104], [5.993, 9.888, 21.107], [3.995, 5.65, 25.102], [3.995, 7.062, 27.099], [5.993, 8.475, 27.099], [5.993, 9.888, 25.102], [3.995, 5.65, 29.097], [3.995, 7.062, 31.094], [5.993, 8.475, 31.094], [5.993, 9.888, 29.097]]}, "superlattice_after_relaxing": {"cell_A": [[7.99, 0.0, 0.0], [0.0, 11.3, 0.0], [0.0, 0.0, 32.093]], "symbols": ["Al", "P", "Al", "P", "Al", "Sb", "Al", "P", "Al", "P", "Al", "P", "Al", "P", "Al", "Sb", "Al", "P", "Al", "P", "Al", "P", "Al", "P", "Al", "P", "Al", "Sb", "Al", "Sb", "Al", "Sb", "Al", "P", "Al", "P", "Al", "Sb", "Al", "P", "Al", "P", "Al", "P", "Al", "P", "Al", "Sb", "Al", "P", "Al", "P", "Al", "P", "Al", "P", "Al", "P", "Al", "Sb", "Al", "Sb", "Al", "Sb", "Ge", "Ge", "Ge", "Ge", "Ge", "Ge", "Ge", "Ge", "Ge", "Ge", "Ge", "Ge", "Ge", "Ge", "Ge", "Ge", "Ge", "Ge", "Ge", "Ge", "Ge", "Ge", "Ge", "Ge", "Ge", "Ge", "Ge", "Ge", "Ge", "Ge", "Ge", "Ge", "Ge", "Ge", "Ge", "Ge", "Ge", "Ge", "Ge", "Ge", "Ge", "Ge", "Ge", "Ge", "Ge", "Ge", "Ge", "Ge", "Ge", "Ge", "Ge", "Ge", "Ge", "Ge", "Ge", "Ge", "Ge", "Ge", "Ge", "Ge", "Ge", "Ge", "Ge", "Ge"], "positions_A": [[0.156, 0.005, 1.07], [0.023, 1.494, 2.915], [1.999, 2.812, 3.001], [1.999, 4.181, 1.027], [7.993, 0.098, 4.783], [0.008, 1.408, 7.032], [2.112, 2.922, 7.023], [1.996, 4.152, 4.975], [0.0, 5.52, 1.063], [0.029, 6.831, 3.054], [2.003, 8.209, 2.87], [2.002, 9.791, 1.072], [0.025, 5.513, 5.047], [0.051, 6.846, 7.068], [1.85, 8.409, 7.157], [2.007, 9.8, 4.949], [3.846, 0.017, 1.156], [3.974, 1.467, 3.066], [5.993, 2.783, 2.994], [5.991, 4.177, 1.048], [3.982, 0.188, 5.069], [3.966, 1.46, 7.088], [5.86, 2.895, 7.038], [5.995, 4.157, 4.98], [3.995, 5.51, 0.986], [3.961, 6.826, 2.939], [5.981, 8.067, 2.971], [5.994, 9.818, 1.048], [3.976, 5.442, 4.847], [3.978, 6.895, 7.021], [6.176, 8.276, 7.013], [5.975, 9.806, 4.922], [0.141, -0.055, 9.205], [0.025, 1.479, 10.996], [1.995, 2.803, 11.018], [1.995, 4.158, 9.062], [7.987, 0.077, 12.863], [-0.004, 1.459, 15.083], [2.148, 2.922, 15.032], [1.995, 4.15, 12.986], [0.003, 5.496, 9.051], [0.031, 6.851, 11.021], [2.011, 8.238, 10.897], [2.008, 9.801, 9.081], [0.012, 5.514, 13.029], [0.002, 6.889, 15.047], [1.827, 8.389, 15.183], [2.008, 9.789, 12.984], [3.861, 0.043, 9.049], [3.972, 1.452, 11.005], [5.997, 2.765, 10.977], [5.995, 4.16, 9.054], [3.99, 0.163, 13.021], [3.999, 1.445, 15.033], [5.842, 2.938, 15.007], [5.994, 4.154, 12.939], [3.995, 5.423, 9.166], [3.96, 6.851, 11.025], [5.977, 8.093, 11.056], [5.984, 9.8, 9.098], [3.983, 5.442, 12.916], [4.001, 6.952, 15.085], [6.172, 8.389, 15.221], [5.978, 9.786, 13.036], [7.988, 0.017, 17.267], [7.99, 1.503, 19.185], [1.989, 2.906, 19.119], [2.016, 4.27, 17.095], [7.99, 0.088, 21.169], [7.991, 1.51, 23.15], [1.995, 2.924, 23.131], [1.999, 4.322, 21.119], [7.988, 0.089, 25.136], [7.985, 1.493, 27.133], [1.996, 2.896, 27.139], [1.997, 4.322, 25.142], [7.989, 0.104, 29.138], [8.022, 1.447, 31.179], [1.995, 2.898, 31.105], [1.998, 4.333, 29.12], [7.992, 5.672, 17.105], [7.989, 7.182, 19.069], [2.007, 8.598, 19.151], [1.981, 9.924, 17.096], [7.991, 5.743, 21.077], [7.991, 7.143, 23.103], [1.999, 8.561, 23.153], [1.996, 9.98, 21.161], [7.991, 5.739, 25.12], [7.985, 7.152, 27.125], [1.998, 8.563, 27.158], [1.996, 9.975, 25.153], [8.001, 5.744, 29.132], [8.007, 7.058, 31.194], [1.999, 8.526, 31.128], [1.996, 9.99, 29.158], [3.997, 0.061, 17.035], [3.996, 1.497, 19.06], [6.002, 2.909, 19.116], [5.975, 4.271, 17.086], [3.995, 0.092, 21.093], [3.993, 1.509, 23.105], [5.994, 2.923, 23.139], [5.99, 4.324, 21.122], [3.995, 0.092, 25.116], [3.999, 1.491, 27.136], [5.993, 2.914, 27.166], [5.991, 4.325, 25.153], [3.995, 0.106, 29.163], [3.962, 1.448, 31.227], [5.994, 2.842, 31.166], [5.992, 4.326, 29.182], [3.995, 5.641, 17.331], [3.994, 7.187, 19.196], [5.981, 8.598, 19.16], [6.008, 9.922, 17.117], [3.993, 5.739, 21.156], [3.993, 7.144, 23.15], [5.99, 8.555, 23.134], [5.993, 9.981, 21.158], [3.993, 5.736, 25.142], [3.999, 7.152, 27.126], [5.99, 8.574, 27.102], [5.992, 9.977, 25.113], [3.984, 5.741, 29.114], [3.979, 7.061, 31.154], [5.993, 8.424, 30.956], [5.993, 9.981, 29.091]]}, "run_times": ["r²SCAN+rVV10 relaxation of a strained layer in VASP, 2 runs (4 to 32 atoms): 65 to 1,284 s each on 16 vCPUs (AMD EPYC, Intel Xeon).", "r²SCAN and HSE06 levels of a strained layer in VASP, 2 runs (4 to 32 atoms): 246 to 550 s each on 16 vCPUs (AMD EPYC, Intel Xeon).", "r²SCAN levels of a strained layer, without and with spin–orbit coupling, in VASP, 2 runs (4 to 32 atoms): 62 to 483 s each on 16 vCPUs (AMD EPYC, Intel Xeon).", "r²SCAN relaxation of the superlattice in VASP (128 atoms): 1,226 s on 60 vCPUs (Intel Xeon)."]}